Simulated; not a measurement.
{"property": "binding energies and charge levels of a defect pair", "host": "zinc-blende ZnS", "formula": "ZnS", "space_group": "F-43m", "defect": "Al on a site of Zn next to Cl on a site of S", "symbol": "Al_Zn–Cl_S", "method": "The defects' values and the gaps are calculated by DFT, and not measured. The main ones are the hybrid HSE06's, with r²SCAN's beside them where those were obtained. The program is the DFT code, a plane-wave PAW code, at 420 eV, with one mean-value k-point in each supercell. In every functional the cell is held at r²SCAN's lattice, and the host's sites and the distances between them are r²SCAN's. At each charge r²SCAN relaxed many starts in the small cell (sites, bonds made or broken, spins and random moves), and the best of those in the main cell. HSE06 then relaxed the best few at the charges that might be stable, with further starts where a carrier might settle on one atom. Charged cells have Kumagai and Oba's correction (Phys. Rev. B 89, 195205), by our own code, with the static permittivity. Band edges are the perfect crystal's in the same functional, a hybrid's from a coarse mesh plus r²SCAN's change to a fine one, and they aren't shifted to the measured gap. As a check of the size, r²SCAN's lowest structures were relaxed again in the large cell. There is no spin–orbit coupling, dispersion term or vibrational energy. Each run's spin is collinear and fixed. Open shells with no net spin were tried only on dangling bonds in a covalent crystal, or where some moments had turned over by themselves. Holes on separate anions were mostly tried only with parallel spins, so their net spin is undecided.", "known_error": "Against 60 measured levels of pairs, most of them in Si and none a deep one in an oxide, this method's HSE06 missed by 0.09 eV on average and by at most 0.42, so close levels or spins may be in the wrong order, and 14 of the 60 came out metastable or at or beyond a band's edge. Against 18 measured binding energies HSE06 missed by 0.21 eV on average and by at most 0.74, nearly always binding too strongly. Other functionals' values weren't checked against measurements. Levels in wide-gap oxides and nitrides are probably less sure, since they move with the share of exact exchange. The large cell moved about 95% of r²SCAN's levels and bindings by 0.09 eV or less, though it tends to move a layered host's further. Searching 61 defects again, with three times the random moves, found a lower state in HSE06 for 5 of them, by 0.2 to 0.5 eV, and at 7 of 183 stable charges.", "definitions": "The two parts are nearest neighbours of their kinds of site, and an interstitial lies beside its partner or on an atom beside it. A binding energy is the separate parts' energy less the pair's, so it's positive where they attract. At a fixed charge the parts share it in the cheapest way that their counted states allow, which may leave a hole (h⁺) or an electron (e⁻) to the crystal. At a given Fermi level each has its own stable charge, and electrons come and go at that level. A neutral defect is the lowest of its neutral state and its charged ones with their carriers given to the crystal, at the band's edge or self-trapped. Each charge has the lowest sites, shape and spin that were found for it, so a level may join states on unlike sites. Levels are thermodynamic. Stable charges, structures and unlabelled values are HSE06's. A level at or just beyond an edge is of a localised state, and may lie inside the real gap, above all where HSE06's is too narrow. Another functional's values are for the same charges, from its own valence band, and may lie outside its own gap. They're left out where no such state was obtained in it, or its lowest isn't counted. A state isn't counted if a carrier has over 30% of its weight spread on the far half of the atoms, so shallow, hydrogen-like levels are missing, and such a donor or acceptor shows as charged across the gap. Nor is one in which the host breaks down at an extreme charge, by joining its anions with more holes than the parts bring or by further atoms leaving their sites, though most that have a milder charge's shape do count, as do most pairs with v_O at +2. Such states weren't searched in full. A state's energy is its cell's less the perfect cell's, with its electrons exchanged at the valence band's top and no reservoir for its atoms. Its nearest atoms are in Å from its middle. An atom's moment is the spin in its share of the cell, which can be a neighbour's dangling bond's. A small v is a vacancy.", "notes_with_values_in_HSE06_unless_they_name_another_method": ["Some of these results are doubtful; see the notes after them."], "band_gap_eV": {"HSE06": 3.37, "r2SCAN": 2.7}, "binding_energies": {"at_fixed_charge": [{"reaction": "Al_Zn(+1) + Cl_S(+1) → Al_Zn–Cl_S(+2)", "binding_eV": {"HSE06": -0.68, "r2SCAN": -0.64, "r2SCAN_in_the_large_cell": -0.64}}, {"reaction": "Al_Zn(+1) + Cl_S(+1) + 2 e⁻ → Al_Zn–Cl_S(0)", "binding_eV": {"HSE06": 0.69}}], "by_fermi_level_in_HSE06": [{"fermi_level": "the valence band's top", "reaction": "Al_Zn(+1) + Cl_S(+1) → Al_Zn–Cl_S(+2)", "binding_eV": {"HSE06": -0.68}}, {"fermi_level": "mid-gap", "reaction": "Al_Zn(+1) + Cl_S(+1) → Al_Zn–Cl_S(+2)", "binding_eV": {"HSE06": -0.68}}, {"fermi_level": "the conduction band's bottom", "reaction": "Al_Zn(+1) + Cl_S(+1) + 2 e⁻ → Al_Zn–Cl_S(0)", "binding_eV": {"HSE06": 0.69}}], "between_neutral_defects_in_HSE06": {"binding_eV": {"HSE06": 0.69}, "with_their_carriers_in_the_crystal": ["Al_Zn(+1)", "Cl_S(+1)"]}, "further_apart_in_r2SCAN": {"charge": 2, "about": "Some pairings beyond nearest neighbours, on the nearest pair's kinds of site, each relaxed once at its spin, with no search. A negative energy means that it's bound more strongly.", "pairings": [{"sites_apart_Å": 4.47, "energy_above_the_nearest_pair_eV": {"r2SCAN": -0.28}}]}}, "stable_charges_in_HSE06": [2, 0], "charge_transition_levels": [{"transition": "(+2/0)", "above_valence_band_eV": {"HSE06": 2.69, "r2SCAN": 2.2, "r2SCAN_in_the_large_cell": 2.19}, "below_conduction_band_in_HSE06_eV": 0.69}], "levels_of_metastable_charges_between": [{"transition": "(+2/+1)", "above_valence_band_eV": {"HSE06": 2.81, "r2SCAN": 2.28}, "below_conduction_band_in_HSE06_eV": 0.57}, {"transition": "(+1/0)", "above_valence_band_eV": {"HSE06": 2.57, "r2SCAN": 2.11}, "below_conduction_band_in_HSE06_eV": 0.8}], "parts_alone": {"Al_Zn": {"stable_charges_in_HSE06": [1], "charge_transition_levels": []}, "Cl_S": {"stable_charges_in_HSE06": [1], "charge_transition_levels": [], "levels_at_or_just_beyond_an_edge_in_HSE06": [{"transition": "(+1/-1)", "above_valence_band_eV": {"HSE06": 3.39, "r2SCAN": 2.84, "r2SCAN_in_the_large_cell": 2.84}, "below_conduction_band_in_HSE06_eV": -0.02}]}}, "states": [{"method": "HSE06", "charge": 2, "stable_for_fermi_levels_eV": [0.0, 2.69], "net_spin_μB": 0, "structure": "One Cl lies on a 4-fold site of S, with 1 Al at 2.26 Å and 3 Zn at 2.78 Å. One Al lies on a 4-fold site of Zn, with 3 S at 2.24 Å and 1 Cl at 2.26 Å. Those two atoms are 2.26 Å apart.", "energy_eV": {"HSE06": 2600.465}, "of_which_Kumagai_Oba_correction_eV": 0.548, "nearest_atoms": ["Cl -0.65 -0.65 0.65", "Al 0.65 0.65 -0.65", "S 1.90 1.90 0.73", "S 1.90 -0.73 -1.90", "S -0.73 1.90 -1.90", "Zn -2.33 -2.33 -0.80", "Zn -2.33 0.80 2.33", "Zn 0.80 -2.33 2.33"]}, {"method": "HSE06", "charge": 1, "stable_for_fermi_levels_eV": null, "net_spin_μB": 1, "structure": "One Zn lies between the sites, with 3 S at 2.29 to 2.35 Å and 1 Al at 2.78 Å. One Al lies on a 4-fold site of Zn, with 4 S at 2.29 to 2.38 Å and 1 Zn at 2.78 Å. One Cl lies on a 4-fold site of S, with 3 Zn at 2.46 Å. A 4-fold site of Zn is empty, 1.00 Å from the Zn, 3.59 Å from the Al and 2.40 Å from the Cl. Its largest moments, in μB, are 0.29 on Zn, 0.18 on Al and 0.10 on S.", "energy_eV": {"HSE06": 2603.271}, "of_which_Kumagai_Oba_correction_eV": 0.124}, {"method": "HSE06", "charge": 0, "stable_for_fermi_levels_eV": [2.69, 3.37], "net_spin_μB": 0, "structure": "One Cl lies 0.83 Å from a 4-fold site of S, with 3 Zn at 2.34 to 2.60 Å. One Zn lies between the sites, with 2 S at 2.36 Å, 1 Al at 2.47 Å and 1 Cl at 2.60 Å. One Al lies 0.47 Å from a 4-fold site of Zn, with 3 S at 2.31 to 2.45 Å and 1 Zn at 2.47 Å. A 4-fold site of Zn is empty, 2.68 Å from the Cl, 1.10 Å from the Zn and 3.51 Å from the Al.", "energy_eV": {"HSE06": 2605.841}, "of_which_Kumagai_Oba_correction_eV": 0, "nearest_atoms": ["Cl -1.78 -0.06 0.06", "Zn 0.75 0.36 -0.36", "Al 0.69 -1.38 1.38", "S -0.95 2.34 -2.34", "S 1.82 -3.08 0.29", "S 1.82 -0.29 3.08", "Zn -2.65 -1.75 -1.31", "Zn -2.65 1.31 1.75", "S 1.71 2.42 0.31", "S 1.71 -0.31 -2.42", "S -0.83 -2.74 2.74", "Zn 3.09 1.12 1.66", "Zn 3.09 -1.66 -1.12"], "next_state_found": {"method": "HSE06", "higher_by_eV": {"HSE06": 0.19}, "net_spin_μB": 0, "structure": "One Cl lies 0.77 Å from a 4-fold site of S, with 3 Zn at 2.33 to 2.62 Å. One Zn lies between the sites, with 2 S at 2.37 to 2.44 Å, 1 Zn at 2.40 Å, 1 Cl at 2.62 Å and 1 Al at 3.03 Å. One Al lies on a 4-fold site of Zn, with 4 S at 2.26 to 2.31 Å. A 4-fold site of Zn is empty, 2.65 Å from the Cl, 1.12 Å from the Zn and 3.78 Å from the Al."}}, {"method": "HSE06", "charge": -1, "stable_for_fermi_levels_eV": null, "net_spin_μB": 1, "structure": "One Zn lies between the sites, with 2 S at 2.36 to 2.37 Å, 1 Cl at 2.41 Å and 1 Al at 2.60 Å. One Cl lies between the sites, with 3 Zn at 2.32 to 2.41 Å. One Zn lies between the sites, with 2 S at 2.36 to 2.37 Å, 1 Cl at 2.41 Å and 1 Al at 2.61 Å. One Al lies 0.38 Å from a 4-fold site of Zn, with 3 S at 2.31 to 2.45 Å and 2 Zn at 2.60 to 2.61 Å. A 4-fold site of Zn is empty, 1.05 Å from the Zn, 2.33 Å from the Cl and 3.67 Å from the Zn. A 4-fold site of S is empty, 1.90 Å from the Zn, 1.16 Å from the Cl and 1.90 Å from the Zn. A 4-fold site of Zn is empty, 3.67 Å from the Zn, 2.33 Å from the Cl and 1.05 Å from the Zn. Its largest moments, in μB, are 0.21 on Zn, 0.21 on Zn and 0.16 on Al.", "energy_eV": {"HSE06": 2609.817}, "of_which_Kumagai_Oba_correction_eV": 0.15}, {"method": "HSE06", "charge": -2, "stable_for_fermi_levels_eV": null, "net_spin_μB": 0, "structure": "One Zn lies between the sites, with 2 S at 2.39 to 2.42 Å, 1 Al at 2.47 Å, 1 Cl at 2.52 Å and 2 Zn at 2.99 to 3.06 Å. One Cl lies between the sites, with 3 Zn at 2.27 to 2.52 Å. One Zn lies between the sites, with 2 S at 2.39 to 2.42 Å, 1 Al at 2.47 Å, 1 Cl at 2.52 Å and 2 Zn at 2.98 to 3.06 Å. One Al lies 0.50 Å from a 4-fold site of Zn, with 3 S at 2.32 to 2.58 Å and 2 Zn at 2.47 Å. A 4-fold site of Zn is empty, 1.18 Å from the Zn, 2.31 Å from the Cl and 3.80 Å from the Zn. A 4-fold site of S is empty, 2.00 Å from the Zn, 1.10 Å from the Cl and 1.99 Å from the Zn. A 4-fold site of Zn is empty, 3.80 Å from the Zn, 2.31 Å from the Cl and 1.19 Å from the Zn.", "energy_eV": {"HSE06": 2613.208}, "of_which_Kumagai_Oba_correction_eV": 0.585}], "search": {"charges_tried": [-2, -1, 0, 1, 2, 3, 4], "r2SCAN_relaxations_in_the_small_cell": 317, "r2SCAN_relaxations_in_the_main_cell": 36, "HSE06_relaxations": 15}, "host_crystal": {"lattice": "relaxed in r²SCAN", "primitive_cell_Å": ["2.6945 -2.6945 0.0000", "-2.6945 0.0000 -2.6945", "2.6945 2.6945 0.0000"], "atoms_Å": ["Zn 0.0000 0.0000 0.0000", "S 1.3472 -1.3472 -1.3472"], "static_permittivity_in_r2SCAN_xx_yy_zz": [8.5, 8.5, 8.5], "supercells": {"small": {"atoms": 64, "nearest_image_Å": 10.8}, "main": {"atoms": 216, "nearest_image_Å": 16.2, "matrix": [[-3, 0, 3], [-3, 0, -3], [-3, -6, -3]], "k_point": [0.23, -0.23, -0.25]}, "large": {"atoms": 512, "nearest_image_Å": 21.6}}}, "notes_on_the_results": {"notes_with_values_in_HSE06_unless_they_name_another_method": ["Al_Zn–Cl_S(+2) was, in r²SCAN, 0.33 eV lower with its parts further apart, which isn't counted.", "Al_Zn–Cl_S(+2) was, in HSE06, 0.36 eV lower with its parts further apart, which isn't counted.", "Al_Zn–Cl_S(0) has more of the host's atoms off their sites than at +2, so its further carriers may be held by the rearranged host as much as by the defect.", "Cl_S(-1) has more of the host's atoms off their sites than at +1, so its further carriers may be held by the rearranged host as much as by the defect."]}, "run_times": ["search of many r²SCAN relaxations, four at a time, in the small cell, 11 runs (64 atoms): 506 to 1,962 s each on 16 vCPUs (AMD EPYC).", "r²SCAN relaxation, in the main cell, 38 runs: 4 to 13 s each on one H100.", "HSE06 band edges, in the primitive cell (2 atoms): 10 s on 32 vCPUs (AMD EPYC).", "r²SCAN band edges, in the primitive cell, 2 runs (2 atoms): 5 to 21 s each on 32 vCPUs (AMD EPYC).", "HSE06 relaxation, in the main cell, 16 runs: 10 to 40 s each on one H100.", "r²SCAN relaxation, in the large cell, 3 runs: 10 to 16 s each on one H100."]}